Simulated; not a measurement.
{"formula": "Pd5Zn2Al", "space_group": "I4/mmm", "property": "Bader charges", "method": {"name": "r²SCAN, with Bader's analysis of the density", "program": "our DFT code", "known_error": "In our tests on over 100 crystals, our DFT code's and VASP's mean charges of an element differed by 0.01 e in the median, and by about 0.3 e at most, in perchlorates, where our DFT code's match a calculation with all the electrons."}, "notes": ["Sites are numbered by element in the order of the structure's list, and are given only where an element's atoms differ by 0.05 e or more.", "A Bader charge is not an oxidation state: in a salt it's usually smaller, and in an alloy it also counts how the atoms share the space.", "Our own script averages the atoms' charges, and gives any maximum of the density on a bond between two like atoms of a non-metal or metalloid to those atoms.", "Electrons between the atoms, as in an electride, count as an atom's unless the density has a maximum there.", "The remaining notes are on the crystal's structure and ground state.", "The crystal lies 40 meV per atom above another structure of this formula, one from Alexandria in space group Pbam."], "values": {"mean_charges_e": {"Pd": -0.52, "Zn": 0.48, "Al": 1.66}, "charges_of_unlike_sites_e": {"Pd1": -0.4, "Pd2": -0.55}, "mean_basin_volumes_Å3": {"Pd": 16.8, "Zn": 10.9, "Al": 7.8}}, "structure": {"cell": {"a": 4.048, "c": 13.888}, "sites": [["Pd", "2a", 0, 0, 0], ["Pd", "8g", 0, 0.5, 0.1314], ["Zn", "4e", 0, 0, 0.2487], ["Al", "2b", 0, 0, 0.5]], "relaxed_in": "r²SCAN", "starting_structure": "a guess, made by putting other elements into a known structure and scaling its cell"}, "ground_state": {"method": "r²SCAN", "program": "our DFT code", "energy_above_hull_meV_per_atom": 40, "magnetic_order": "none"}, "run_times": {"this_property": ["Our DFT code, r²SCAN single point with Bader charges (8 atoms, 800 k-points): 35 s on 4 vCPUs (Intel Xeon)."]}}